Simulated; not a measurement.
{"formula": "CrVW2O8", "space_group": "Cmmm", "property": "surface energy and band edges", "of": {"face": "(0 1 0)", "termination": "2 O, with CrVW2O4 at 1.26 Å beneath it as cut"}, "method": {"name": "r²SCAN+U (U = 1 eV on Cr, 1 eV on V and 3 eV on W) on a slab", "program": "dft"}, "notes": ["Those differ slightly, which adds to the error of any difference between the runs, and can by itself fail a check.", "The cut breaks 5.0 Cr–O (1.98 Å) and 5.0 V–O (1.98 Å) bonds per nm², for the two new faces together.", "In the slab, the orbitals that have a U started from the crystal's own filling. The free atoms were slightly shaken. The outer ions' other fillings weren't searched, and one may lie lower.", "The slab is bare and stoichiometric. A learned potential (PET-OMat) chose its cut and starting positions, from which r²SCAN+U relaxed it.", "The values leave out spin–orbit coupling.", "The remaining notes are on the crystal's structure and ground state.", "The gap in r²SCAN+U may be too narrow, but a U on Mo or W can also open a gap in a crystal that is really a metal.", "The magnetic orders were compared without spin–orbit coupling, which is strong on W, and can change which is lowest.", "r²SCAN+U can choose the wrong magnetic order, or give one to a crystal that really has none."], "caution": "Some of these results are doubtful; see the notes after them.", "structure": {"cell": {"a": 6.386, "b": 6.486, "c": 6.259}, "sites": [["Cr", "2a", 0, 0, 0], ["V", "2d", 0, 0, 0.5], ["W", "4l", 0, 0.5, 0.2485], ["O", "4i", 0, 0.3052, 0], ["O", "4j", 0, 0.3051, 0.5], ["O", "8o", 0.2013, 0, 0.2466]], "relaxed_in": "r²SCAN+U (U = 1 eV on Cr, 1 eV on V and 3 eV on W)", "starting_structure": "a calculated one, made by putting other elements into a structure from the Materials Project or the Crystallography Open Database and relaxing it with the learned potential PET-OMat", "slab": {"atoms": 48, "thickness_A": 13.0, "surface_cell": {"a": 6.26, "b": 6.39, "gamma": 90.0}}}, "values": {"surface_energy_J_per_m2": null, "ionisation_energy_eV": null, "electron_affinity_eV": null}, "ground_state": {"method": "r²SCAN+U", "program": "dft", "energy_above_hull_meV_per_atom": 0, "magnetic_order": "ferromagnetic"}, "notes_on_the_results": {"notes": ["The slab, or the cell that it's set against, may not have kept the crystal's state of spins and orbitals, since the slab has under a quarter of that cell's gap. So its figures are unreliable, and none is given as a value.", "The remaining notes are on the crystal's structure and ground state.", "The gap depends on the magnetic order: on the k-points of the final runs in r²SCAN+U, an order with opposed spins at +6.0 meV per Cr or V or W atom has a gap about 0.4 eV wider than the given order's.", "A U works against bonds between atoms of Mo or W, and favours moments in their place. In this crystal, atoms of Mo or W have moments, and their polyhedra share edges or faces. Not all such neighbours really bond. But if these do, their moments, their couplings and the gap may be false, and a form with shorter bonds may be more stable. An oxide may also seem much more stable than it is: of 36 with such moments, the U lowered the energy above the hull in 28, and by over 100 meV per atom in 11."], "on_the_method": {"known_error": "None applies, since it gives no value."}}, "run_times": {"this_property": ["The learned potential PET-OMat, first guess at the structure, which DFT may not use (12 atoms): 9 s on 4 vCPUs (AMD EPYC).", "The learned potential PET-OMat, screening and relaxations of candidate slabs, 3 runs (at most 96 atoms): from 58 s (1 face) to 6.6 min (13 faces) on 16 vCPUs, summing to 8.8 min.", "r²SCAN+U relaxation in a fixed cell, 5 runs (spin-polarised): from 97 s (12 atoms, 320 k-points, 7 steps) to 11 min (48 atoms, 16 k-points, cell with vacuum, 32 steps) on 16 vCPUs, summing to 25 min.", "r²SCAN+U single point, 2 runs (12 atoms, spin-polarised): 16 s (275 k-points) and 26 s (320 k-points) on 4 vCPUs (AMD EPYC).", "r²SCAN+U single point, 3 runs (spin-polarised): from 37 s (12 atoms, 1,620 k-points) to 5.0 min (48 atoms, 81 k-points, cell with vacuum) on 16 vCPUs, summing to 8.1 min.", "r²SCAN+U single point, with its SCF unconverged, 2 runs (96 atoms, 15 k-points, spin-polarised, cell with vacuum): 2.8 to 2.9 h each on 16 vCPUs (Intel Xeon).", "r²SCAN+U single point, out of memory (96 atoms, 15 k-points, spin-polarised, cell with vacuum): 3 s on 32 vCPUs (AMD EPYC).", "r²SCAN+U single point with band energies, 2 runs (12 atoms, bands at 1 k-point, spin-polarised): 7 s (64 k-points) and 11 s (245 k-points) on 4 vCPUs (AMD EPYC).", "HSE06 single point with band energies (12 atoms, 64 k-points, bands at 3 k-points, spin-polarised): 41 s on 16 vCPUs (AMD EPYC).", "PBEsol+U single point, 2 runs (12 atoms, 32 k-points, spin-polarised): 5 to 6 s each on 4 vCPUs (AMD EPYC).", "PBEsol+U search for the lowest filling of the orbitals (12 atoms, 32 k-points, spin-polarised, light settings): 32 s on 4 vCPUs (AMD EPYC).", "HSE06 single point with band energies (12 atoms, 64 k-points, bands at 3 k-points, spin-polarised): 75 s on 16 vCPUs (AMD EPYC).", "Together these used 102 vCPU-hours.", "These runs were for 3 cuts of its faces together."]}}